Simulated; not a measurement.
{"formula": "CaGa4S7", "space_group": "Pmn2_1", "property": "electric field gradients and quadrupole couplings", "method": {"name": "r²SCAN", "program": "dft", "known_error": "In our tests on 74 crystals, 83 quadrupole couplings of various elements lay typically 10% from the measured ones, and within 25% four times in five, though small ones can be far off."}, "notes": ["The gradients are for atoms at rest. Vzz is the tensor's principal value of largest size. A coupling is the size of eQVzz/h, for the isotope's tabulated quadrupole moment Q (Stone, IAEA, INDC(NDS)-0833, 2021). A site's number counts its element's sites in the structure's order.", "The remaining notes are on the crystal's structure and ground state.", "The gap in r²SCAN is typically 20 to 30% too narrow, by our tests."], "caution": "Some of these results are doubtful; see the notes after them.", "values": {"sites": {"Ca": {"Vzz_1e21_V_per_m2": -1.95, "asymmetry": 0.66, "isotope": "43Ca", "quadrupole_coupling_size_MHz": 1.93, "highest_NQR_line_MHz": 0.394}, "Ga1": {"Vzz_1e21_V_per_m2": 3.61, "asymmetry": 0.64, "Vzz_axis": "at 75° to its shortest bond (to S)", "isotope": "69Ga", "quadrupole_coupling_size_MHz": 14.9, "highest_NQR_line_MHz": 7.94}, "Ga2": {"Vzz_1e21_V_per_m2": -6.63, "asymmetry": 0.07, "Vzz_axis": "at 26° to its shortest bond (to S)", "isotope": "69Ga", "quadrupole_coupling_size_MHz": 27.4, "highest_NQR_line_MHz": 13.7}, "S1": {"Vzz_1e21_V_per_m2": -10.7, "asymmetry": 0.8, "isotope": "33S", "quadrupole_coupling_size_MHz": 17.9, "highest_NQR_line_MHz": 9.84}, "S2": {"Vzz_1e21_V_per_m2": -10.7, "asymmetry": 0.68, "isotope": "33S", "quadrupole_coupling_size_MHz": 18.0, "highest_NQR_line_MHz": 9.66}, "S3": {"Vzz_1e21_V_per_m2": -9.96, "asymmetry": 0.96, "isotope": "33S", "quadrupole_coupling_size_MHz": 16.7, "highest_NQR_line_MHz": 9.55}, "S4": {"Vzz_1e21_V_per_m2": -8.88, "asymmetry": 0.08, "isotope": "33S", "quadrupole_coupling_size_MHz": 14.9, "highest_NQR_line_MHz": 7.46}}}, "structure": {"cell": {"a": 15.045, "b": 6.263, "c": 6.08}, "sites": [["Ca", "2a", 0, 0.0804, 0], ["Ga", "4b", 0.1208, 0.6514, 0.2266], ["Ga", "4b", 0.2508, 0.1665, 0.2379], ["S", "2a", 0, 0.8195, 0.3668], ["S", "4b", 0.1167, 0.3032, 0.3202], ["S", "4b", 0.1158, 0.7248, -0.1399], ["S", "4b", 0.2511, 0.187, -0.1459]], "relaxed_in": "r²SCAN", "starting_structure": "a guess, made by putting other elements into a known structure and scaling its cell"}, "ground_state": {"method": "r²SCAN", "program": "dft", "energy_above_hull_meV_per_atom": 50, "magnetic_order": "none"}, "notes_on_the_results": {"notes": ["By Löwdin's projections, Ga1's p orbital along the axis of Vzz holds 0.55 electrons, and the two across it 0.57 each on average; Ga2's p orbital along the axis of Vzz holds 0.60 electrons, and the two across it 0.53 each on average. These counts move charge from anions to cations, so they compare only between sites with like neighbours, and to about 0.03 electron. In our tests an imbalance of under 0.2 electron followed the gradient poorly.", "Where the asymmetry is near 1, Vzz's sign and axis say little.", "The remaining notes are on the crystal's structure and ground state.", "The crystal's relaxation moved far from the starting structure."]}, "run_times": {"this_property": ["r²SCAN single point with electric field gradients (24 atoms, 72 k-points): 20 s on 16 vCPUs (Intel Xeon).", "r²SCAN single point (24 atoms, 72 k-points): 24 s on 16 vCPUs (Intel Xeon).", "Together these used 12 vCPU-minutes."]}}